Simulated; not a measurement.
{"formula": "NaBa4Al2B8O18Cl3", "space_group": "P4_2nm", "property": "band gap", "method": {"name": "HSE06, without phonons or spin–orbit coupling, but for the values that name the coupling", "program": "dft"}, "structure": {"cell": {"a": 12.113, "c": 6.845}, "sites": [["Na", "2a", 0, 0, 0.0013], ["Ba", "8d", 0.0196, 0.2787, 0.3283], ["Al", "4c", 0.2053, 0.2053, 0.8214], ["B", "4c", 0.2701, 0.2701, 0.1941], ["B", "4c", 0.3189, 0.3189, 0.5262], ["B", "8d", 0.0312, 0.768, 0.7897], ["O", "4c", 0.2008, 0.2008, 0.0779], ["O", "4c", 0.2497, 0.2497, 0.4027], ["O", "4c", 0.3013, 0.3013, 0.7303], ["O", "8d", 0.0598, 0.801, 0.9764], ["O", "8d", 0.0749, 0.2406, 0.731], ["O", "8d", 0.1116, 0.7463, 0.6534], ["Cl", "2a", 0, 0, 0.3895], ["Cl", "4b", 0, 0.5, 0.06]], "relaxed_in": "r²SCAN", "starting_structure": "a measured one from the Crystallography Open Database"}, "values": {"band_gap_eV": 6.09, "gap_type": "direct", "valence_top_at": "Γ", "conduction_bottom_at": "Γ", "least_direct_gap_eV": 6.09, "band_gap_with_spin_orbit_eV": 6.08}, "ground_state": {"method": "r²SCAN", "program": "dft", "energy_above_hull_meV_per_atom": 0, "band_gap_eV": 5.29, "magnetic_order": "none"}, "notes_on_the_results": {"notes": ["The gap with spin–orbit coupling is HSE06's, less the 0.01 eV that the coupling takes from the gap in r²SCAN on this structure."], "on_the_method": {"known_error": "In our tests on 19 crystals other than halides to which it gave over 6 eV, HSE06 missed the measured gap, mostly an edge of absorption, by 0.65 eV on average, and was usually too narrow."}}, "run_times": {"this_property": ["HSE06 single point with band energies (72 atoms, 4 k-points, bands at 3 k-points): 50 s on 32 vCPUs (AMD EPYC).", "r²SCAN+SOC single point with band energies (72 atoms, 12 k-points, with a search for the band edges over many further k-points): 9.6 min on 16 vCPUs (AMD EPYC).", "Together these used 3.0 vCPU-hours.", "Of these, the runs added for a study of the band edges with spin–orbit coupling (methods run: r²SCAN+SOC) used 2.5 vCPU-hours.", "A calculation may also rest on runs that weren't added for it."]}}